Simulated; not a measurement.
{"formula": "Sc4RhZn3", "space_group": "P4/mmm", "property": "relaxed structure and formation energy", "method": {"name": "r²SCAN", "program": "dft", "known_error": "On alloys and other crystals with few anions or none in our tests, it missed measured formation enthalpies by 0.05 eV per atom and volumes by 1.5% on average. Its competing phases and elements may have used any of our builds. Put on one zero, their energies agreed within 0.13 meV per atom in nine of ten, but about one magnetic run in fifty ended in another state."}, "notes": ["A learned potential took the relaxation's first steps, and DFT finished it. No distortion of lower symmetry was looked for, except any that an order of spins or orbitals brings, so the crystal may be unstable against one.", "The hull is built from a list of measured and predicted phases of these elements, in the same method. Most of those were relaxed by a learned potential and then loosely by DFT, which in a few left the potential's cell as it was.", "In our tests the cohesive energies of 22 transition metals missed by 0.4 eV per atom on average, and a compound carries its elements' errors in proportion.", "The states at the Fermi level are averaged over about 0.1 eV.", "A label such as Sc1 counts that element's sites, in the structure's order.", "The formation energy is relative to hcp Sc (ferromagnetic in r²SCAN, unlike the real metal; the moments lower that metal by about 40 meV per Sc atom), fcc Rh and hcp Zn."], "values": {"formation_energy_eV_per_atom": -0.567, "energy_above_hull_meV_per_atom": 8, "cohesive_energy_eV_per_atom": 3.81, "band_gap_eV": 0.0, "states_at_fermi_level_per_eV_per_atom": 0.68, "unenhanced_sommerfeld_coefficient_mJ_per_K2_per_mol_of_atoms": 1.61, "density_g_per_cm3": 5.53, "volume_Å3_per_atom": 17.97, "magnetic_order": "none", "dimensions_of_bonding": 3, "is_polar": false, "nearest_neighbours_Å": {"Sc–Rh": 2.8, "Sc–Zn": 2.86}, "neighbours": {"Sc1": "4 Rh at 2.80 Å, 4 Zn at 2.89 Å and 6 Sc (1 at 3.13, 4 at 3.29 and 1 at 3.38 Å)", "Sc2": "8 Zn (4 at 2.86 and 4 at 2.88 Å) and 6 Sc (4 at 3.29, 1 at 3.38 and 1 at 3.40 Å)", "Rh": "8 Sc at 2.80 Å, 2 Zn at 3.28 Å and 4 Rh at 3.29 Å", "Zn1": "8 Sc at 2.88 Å and 6 Zn (4 at 3.29 and 2 at 3.37 Å)", "Zn2": "8 Sc (4 at 2.86 and 4 at 2.89 Å), 1 Rh at 3.28 Å and 5 Zn (4 at 3.29 and 1 at 3.37 Å)"}, "lowest_mixture_of_other_formulas": [{"formula": "Sc6RhZn5", "space_group": "Cmmm", "share_of_atoms": 0.9, "formation_energy_eV_per_atom": -0.519, "structure_is_from": "Alexandria"}, {"formula": "ScRh", "space_group": "Pm-3m", "share_of_atoms": 0.1, "formation_energy_eV_per_atom": -1.075, "structure_is_from": "the Materials Project"}], "energy_above_that_mixture_meV_per_atom": 8}, "structure": {"cell": {"a": 3.288, "c": 13.296}, "sites": [["Sc", "2g", 0, 0, 0.1178], ["Sc", "2g", 0, 0, 0.3723], ["Rh", "1c", 0.5, 0.5, 0], ["Zn", "1d", 0.5, 0.5, 0.5], ["Zn", "2h", 0.5, 0.5, 0.2464]], "relaxed_in": "r²SCAN", "before_relaxation": {"source": "a guess, made by putting other elements into a known structure and scaling its cell", "space_group": "P4/mmm", "cell": {"a": 3.306, "c": 13.584}, "sites": [["Sc", "2g", 0, 0, 0.1107], ["Sc", "2g", 0, 0, 0.3712], ["Rh", "1c", 0.5, 0.5, 0], ["Zn", "1d", 0.5, 0.5, 0.5], ["Zn", "2h", 0.5, 0.5, 0.2427]]}}, "notes_on_the_results": {"notes": ["Another structure of this formula, one from Alexandria in space group Pmmm, lies 3 meV per atom above the crystal, which counts as a tie, and has nearly the same volume.", "No lower state came from starting with parallel or opposed spins."]}, "run_times": {"relaxation_and_ground_state": ["The learned potential PET-MAD, first guess at the structure, which DFT may not use (8 atoms): 11 s on 4 vCPUs (Intel Xeon).", "r²SCAN single point, 10 runs: from 11 s (8 atoms, 256 k-points, light settings) to 52 s (16 atoms, 128 k-points, spin-polarised, light settings) on 4 vCPUs (Intel Xeon), summing to 4.5 min.", "r²SCAN single point (16 atoms, 128 k-points, spin-polarised, light settings): 8 s on 16 vCPUs (AMD EPYC).", "r²SCAN relaxation (8 atoms, 256 k-points, 5 steps): 27 s on 4 vCPUs (Intel Xeon).", "r²SCAN single point with band energies (8 atoms, 288 k-points, bands at 169 k-points): 33 s on 4 vCPUs (Intel Xeon).", "Together these used 25 vCPU-minutes."]}}